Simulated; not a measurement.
{"property": "adsorption energy", "adsorbate": "SiCl4", "adsorbate_name": "silicon tetrachloride", "adsorbate_formula": "Cl4Si", "surface": "bare Re(0001)", "series": ["Adsorption of the chlorosilanes on bare Re(0001), changing the number of Cl", "Adsorption of the compounds MCl4 on bare Re(0001), changing the central atom M", "Adsorption of SiCl4 on the close-packed faces of bare metals, changing the metal"], "definition": "The energy of the slab with one adsorbate, less those of the relaxed clean slab and the free adsorbate, so that a negative one means binding. It has no zero-point, thermal or spin–orbit term.", "method": "Plane-wave PAW DFT, with a dipole correction and Gaussian smearing of 0.2 eV, extrapolated to none. r²SCAN+rVV10 relaxed the slabs at a cutoff of 570 eV with a shifted 2×2 mesh, and their energies are single points with a Γ-centred 3×3 mesh. rev-vdW-DF2 and vdW-DF2 each relaxed the lowest structure and its references again, with no search of its own (so a looser form may be lower in it) and with the slab scaled to its own lattice, at 510 eV (570 for vdW-DF2). The free adsorbate is in a box, at Γ with 0.01 eV of smearing. The DFT code's cutoffs are the middle of a smooth edge, and its single points have its search for lower electronic states. The slab's runs have no spin.", "slab": "The slab was cut from the bulk crystal, with 4 atomic layers. The lowest 2 are held at the bulk's places. Its cell has 64 Re, and one adsorbate on one side, which is 0.95 per nm².", "search": "The learned potential PET-MAD with D3 and another learned potential proposed poses from 208 starts and 48 further moves. DFT took a few steps in 10 trials, and went on to relax 5. The search was for the whole molecule, and didn't look for its reactions, whose products may lie much lower. Starts were put in contact, so a barrier may lie between the gas and a structure here.", "known_errors": "Against 16 measured energies of NH₃ and small organic molecules on Cu, Ag, Au and Pt, r²SCAN+rVV10 failed our check. It missed them by 0.22 eV on average (31% of their mean), always binding too strongly, and changes between like cases by 0.22 eV (42%). The other methods' errors in the energies were 11% in rev-vdW-DF2, 34% in vdW-DF2 and 55% in RPBE (4 cases). None of those adsorbates had Cl or Si. Against the RPA on its own structures, on Cu, Ru, Mo and TiN, r²SCAN+rVV10 bound molecules more strongly by 0.42 eV on average (44%, in 38 cases), and atoms and radicals by 0.45 eV (12%, in 17). rev-vdW-DF2 did so by 21% and 13%. In 70 random cases, two searches that were at least as thorough as this one differed by over 0.05 eV in five (by up to 1.2 eV, or about 50%), and in a sixth only one of them found a minimum with the molecule whole. So a lower structure is missed in a few per cent or more. In 25 cases, 1.3 to 2 times the area moved the energy by 0.02 eV on average (1%), and 0.19 at most. On ten metallic faces two more held layers moved CO's and O's energies by 0.06 eV on average (2%), and by 0.13 at most.", "adsorption_energy_eV": {"r²SCAN+rVV10": -0.81, "rev-vdW-DF2": -0.63, "vdW-DF2": -0.42}, "agreement": "The 3 functionals agree on the sign. They span 0.39 eV, or 48% of r²SCAN+rVV10's value.", "lower_product_from_another_start": {"about": "So in r²SCAN+rVV10 the whole adsorbate is at best metastable. The barrier to this wasn't calculated and may be high, and other products may lie lower.", "binding": "It is split into Cl3Si (bonded to the surface's Re) and Cl (bonded to the surface's Re). Within the adsorbate 1 Si–Cl bond opened.", "energy_from_the_same_zero_eV": {"r²SCAN+rVV10": -3.03, "rev-vdW-DF2": -2.76, "vdW-DF2": -1.71}}, "log10_of_the_desorption_rate_per_s": {"about": "Only an estimate, which takes the binding energy for the barrier. Its prefactor of 1e16 per second is assumed, and could be off by two or three powers of ten. Each 0.1 eV of error in the energy is about another, and r²SCAN+rVV10 mostly binds too strongly, so the true rate is probably higher, and may lie outside the range. A reaction may come first.", "150 °C": {"r²SCAN+rVV10": 6, "range_over_the_functionals": [6, 11]}, "300 °C": {"r²SCAN+rVV10": 9, "range_over_the_functionals": [9, 12]}}, "in_r²SCAN+rVV10": {"geometry": {"about": "A bond here is a distance within 0.4 Å of the sum of two covalent radii, or 0.3 Å with H.", "binding": "3 of its Cl are each bonded to 1 Re of the surface.", "bonds_to_the_surface": {"adsorbate Cl (which had bonds to 1 Si) to surface Re": {"ang": [2.84, 2.85, 2.85], "bond_index_ICOBI": [0.12, 0.12, 0.12]}}, "height_of_its_lowest_Cl_over_the_outermost_Re_ang": 2.85, "its_most_changed_bonds_free_and_adsorbed_ang": {"Si–Cl": [[2.022, 2.036], [2.022, 2.035], [2.022, 2.035], [2.022, 2.017]]}, "largest_move_in_the_slab_but_for_H_ang": {"Re": 0.04}, "shortest_distance_to_its_periodic_images_ang": 7.69}, "parts_of_the_energy_eV": {"straining_the_slab": 0.05, "straining_the_adsorbate": 0.01, "joining_the_two_in_those_shapes": -0.87}, "rVV10's_term_within_the_whole_eV": -0.58, "bader_charges_e": {"net_on_the_adsorbate's_atoms": -0.05, "at_its_closest_bonds_before_and_after": {"adsorbate Cl (which had bonds to 1 Si)": [-0.76, -0.77], "surface Re": [-0.08, -0.03]}}, "dipole_of_the_free_adsorbate_debye": 0.0, "work_function_clean_and_covered_eV": [5.11, 4.16], "d_band_centre_of_the_clean_site_from_the_fermi_level_eV": {"Re": -0.39}, "vibrations": {"about": "Harmonic and unscaled. The slab is fixed but for atoms bonded to the adsorbate (unless 6.5 or more times as heavy as their partner), so some modes are partly the slab's. The zero-point change is with all of it fixed. The adsorbed list has only modes with over 12% of their kinetic energy on the adsorbate. Modes against the surface are rough, and those under 100 cm⁻¹ aren't listed.", "free_per_cm": [614, 611, 611, 416, 218, 218, 218, 145, 145], "adsorbed_per_cm": [611, 572, 571, 394, 207, 207, 199, 152, 152, 142, 142], "change_of_zero_point_energy_on_adsorption_eV": 0.01}, "structure": {"about": "In Å, from the slab's nearest atom, with z along the outward normal.", "cell_ang": [[11.006, 0.0, 0.0], [-5.503, 9.532, 0.0], [0.0, 0.0, 28.0]], "adsorbate": ["Si 1.40 -0.81 3.52", "Cl 1.40 -2.72 2.83", "Cl 3.06 0.15 2.83", "Cl -0.26 0.15 2.82", "Cl 1.39 -0.81 5.54"], "nearest_atoms_of_the_slab": ["Re 0.00 0.00 0.00", "Re 1.40 -2.42 0.00", "Re 2.80 0.00 0.00", "Re 0.02 -4.79 -0.03", "Re -2.74 -0.01 -0.04", "Re -1.36 2.38 -0.04", "Re 2.78 -4.79 -0.04", "Re 5.54 -0.01 -0.04", "Re 4.16 2.38 -0.03", "Re -1.37 -2.41 -0.04"]}}, "as_the_other_functionals_relaxed_it": {"rev-vdW-DF2": {"lattice_longer_by_percent": 0.5, "bond_from_its_Cl_to_Re_ang": 2.84}, "vdW-DF2": {"lattice_longer_by_percent": 3.0, "binding": "No atom of it is within bonding distance of the surface, and it has no ordinary hydrogen bond.", "distance_from_its_Cl_to_Re_ang": 3.69}}, "orbital_levels_from_the_vacuum_eV": {"about": "An empty level within 1.2 eV of the vacuum is left out.", "r²SCAN+rVV10": {"free_adsorbate": {"highest_filled": -8.47, "lowest_empty": -1.39}}}, "runs_below": "They are those on the slab with its adsorbate, and any that ran out of memory. The references' had like inputs, and are left out with their warnings. The first steps were stopped after six on purpose, which the DFT code can call a failure.", "run_times": ["relaxations with a learned potential, and not DFT (69 atoms): 19 s on one shared H100.", "search for poses with the learned potential PET-MAD-S 1.6.0 and D3 (69 atoms): 444 s on 16 vCPUs (Intel Xeon).", "r²SCAN+rVV10 first steps from several poses in the DFT code, 3 runs (69 atoms): 372 to 628 s each on 8 vCPUs (AMD EPYC).", "r²SCAN+rVV10 relaxation, 3 runs (69 atoms): 154 to 257 s each on 8 vCPUs (AMD EPYC).", "r²SCAN+rVV10 forces at displaced structures, for vibrations, in the DFT code (69 atoms): 2,684 s on 8 vCPUs (AMD EPYC).", "run in the DFT code that needed more memory: 991 s on 8 vCPUs (Intel Xeon).", "r²SCAN+rVV10 single point (69 atoms): 442 s on 16 vCPUs (Intel Xeon).", "r²SCAN+rVV10 single point (69 atoms): 421 s on 8 vCPUs (Intel Xeon).", "rev-vdW-DF2 relaxation, 2 runs (69 atoms): 107 to 265 s each on 8 vCPUs (AMD EPYC, Intel Xeon).", "rev-vdW-DF2 single point, 2 runs (69 atoms): 113 to 119 s each on 8 vCPUs (Intel Xeon).", "vdW-DF2 relaxation, 2 runs (69 atoms): 220 to 306 s each on 8 vCPUs (Intel Xeon).", "vdW-DF2 single point, 2 runs (69 atoms): 122 to 125 s each on 8 vCPUs (Intel Xeon)."]}